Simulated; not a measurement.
{"formula": "LaIr2Al9", "space_group": "I4_1/amd", "property": "electric field gradients and quadrupole couplings", "method": {"name": "r²SCAN", "program": "dft", "known_error": "These runs use's own PAW data, which differ from the ground state's."}, "notes": ["The gradients are for atoms at rest. Vzz is the tensor's principal value of largest size. A coupling is the size of eQVzz/h, for the isotope's tabulated quadrupole moment Q (Stone, IAEA, INDC(NDS)-0833, 2021). A site's number counts its element's sites in the structure's order.", "Spin–orbit coupling is left out, which can move the gradients at and beside Ir. In our tests it moved some heavy elements' by next to nothing, and Bi's in Bi₂Se₃ by over half."], "caution": "Some of these results are doubtful; see the notes after them.", "structure": {"origin_choice": 2, "cell": {"a": 10.696, "c": 7.009}, "sites": [["La", "4a", 0, 0.75, 0.125], ["Ir", "8d", 0, 0, 0.5], ["Al", "4b", 0, 0.25, 0.375], ["Al", "32i", 0.1227, 0.0483, 0.1872]], "relaxed_in": "r²SCAN", "starting_structure": "a calculated one from the Alexandria database"}, "values": {"sites": {"La": {"Vzz_1e21_V_per_m2": -3.75, "asymmetry": 0.0, "isotope": "139La", "quadrupole_coupling_size_MHz": 18.7, "highest_NQR_line_MHz": 4.0}, "Ir": {"Vzz_1e21_V_per_m2": 11.8, "asymmetry": 0.72, "Vzz_axis": "at 58° to its shortest bond (to Al)", "isotope": "191Ir", "quadrupole_coupling_size_MHz": 233, "highest_NQR_line_MHz": 126}, "Al1": {"Vzz_1e21_V_per_m2": 0.12, "asymmetry": 0.0, "isotope": "27Al", "quadrupole_coupling_size_MHz": 0.412, "highest_NQR_line_MHz": 0.124}, "Al2": {"Vzz_1e21_V_per_m2": -1.69, "asymmetry": 0.46, "isotope": "27Al", "quadrupole_coupling_size_MHz": 5.98, "highest_NQR_line_MHz": 1.73}}}, "ground_state": {"method": "r²SCAN", "program": "dft", "energy_above_hull_meV_per_atom": 20, "magnetic_order": "none"}, "notes_on_the_results": {"notes": ["By Löwdin's projections in the DFT code, Ir's d orbitals hold 8.21 electrons, and dxy + dx²−y² − (dxz + dyz)/2 − dz² is −0.04, with z along the axis of Vzz. These counts move charge from anions to cations, so they compare only between sites with like neighbours, and to about 0.03 electron. A positive imbalance makes Vzz more positive, but uneven p orbitals, which aren't counted, often outweigh it.", "The gradient at Ir is less sure than the known error says.", "At La, Al1 and Al2, a coarser mesh of k-points may change the gradient by up to a quarter, or by 0.04 × 10²¹ V/m² where it is small."]}, "run_times": {"this_property": ["r²SCAN single point with electric field gradients (24 atoms, 500 k-points): 2.3 min on 4 vCPUs (Intel Xeon).", "r²SCAN single point with electric field gradients on a coarser k-mesh as a check (24 atoms, 256 k-points): 76 s on 4 vCPUs (Intel Xeon).", "r²SCAN single point (24 atoms, 256 k-points): 13 s on 16 vCPUs (AMD EPYC).", "Together these used 18 vCPU-minutes."]}}